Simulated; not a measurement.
{"material": "amorphous SiO₂/largely crystalline HfO₂ with an oxide layer of 75% Ge and 25% Th", "family": "dipole layers between amorphous silica and largely crystalline hafnia", "design": {"dopant": "Ge", "codopant": "Th", "share": 25}, "added_cations_1e14_per_cm2": {"Ge": 5.44, "Th": 1.81}, "method": "Learned potentials made this structure. NEP89 quenched the two films, and PET-MAD relaxed them, and then, with every mass set to 25 u, melted the middle of the stack at 5000 K, held it at 3200 K for 4.5 ps, cooled it to 1400 K in 9 ps and then to 100 K, and relaxed it. r²SCAN at 500 eV (PAW, Γ point, dipole correction) then relaxed it for up to 12 steps, towards 0.12 eV/Å. Atoms tagged 0 stayed where the potentials put them, and those tagged 2 moved as one body. The undoped stacks' and crystalline oxides' values were calculated beforehand in the DFT code, with the same PAW files. A threshold shift is the vacuum step of a blank, which is the same stack with a layer of HfO₂, less this stack's.", "check_against_measurements": "This method missed its check: for six elements, differences between mean shifts were 0.32 V off, where 0.25 was allowed and predicting no change gives 0.44. That supports a large change's direction, and not its size. The other quantities are unchecked. No measured shift was compared for Ge. No measured shift was compared for Th.", "limits": "There is no silicon channel, gate metal or fixed charge, and the layer was put at the interface by hand. The potentials have no explicit long-range electrostatics. PET-MAD's energies favour large dipoles more than r²SCAN's do, so it probably exaggerates differences between layers. The slab's free faces can set its gap. The melt's height is fixed by an assumed volume for each oxide, which the added thickness mostly repeats.", "note": "This is one small glass. Its step scatters from glass to glass by 0.6 to 1.2 V, depending on the layer, so only the mean of many is a prediction. A state's shares are as the DFT code divides it among the atoms, and another division would give other shares.", "zero_of_the_shifts": "The blank only adds HfO₂ to HfO₂, which should shift nothing, yet its vacuum step lies 0.26 ± 0.05 V from that of the stack with no layer, for an unknown cause. So the zero of these shifts is unsure by about that much, and those from the blank were mostly more negative than the measured ones. This layer's mean shift is negative from the blank and positive from the stack with no layer, so the calculation doesn't show which way it moves a threshold.", "threshold_shift_of_all_cells_V": {"mean": -0.106, "standard_error": 0.07, "cells": 124, "mean_from_the_stack_with_no_layer": 0.166}, "r2SCAN": {"vacuum_step_hafnia_less_silica_eV": -1.164, "slab_gap_eV": 4.151, "highest_filled_state_shares": {"O": 0.94, "Si": 0.02, "Hf": 0.0, "Th": 0.02, "Ge": 0.01}, "lowest_empty_state_shares": {"O": 0.55, "Si": 0.02, "Hf": 0.25, "Th": 0.04, "Ge": 0.14}, "threshold_shift_V": -0.444, "largest_force_left_eV_per_angstrom": 0.065, "dopants": {"Ge": {"effective_coordination_number": 4.12, "oxygen_bond_angstrom": 1.779, "share_of_its_oxygens_on_Si": 0.19, "share_of_its_oxygens_on_Hf": 0.52}, "Th": {"effective_coordination_number": 3.99, "oxygen_bond_angstrom": 2.213, "share_of_its_oxygens_on_Si": 0.33, "share_of_its_oxygens_on_Hf": 0.33}}, "Si_O_Si_bridges": 45, "oxygens_on_one_Si": 6, "O_O_bonds": 0}, "structure_from_the_learned_potentials": {"cell_angstrom": [10.5, 10.5, 29.0], "elements": "O O O Si O Si O Si O O O Si Si O Si O Si O O Si O O O Si Si O O O Si Si O Si O Si O Si O Si O Si O O Si O Si O O O O Si O O O O O O O O O O Si O Si O Si O O O O O Si O Hf Hf O Hf O O O O O O Hf O Hf Hf O Hf O Hf O O O O O Hf Hf Hf O O Hf O Hf O O O O Hf Hf O O O Hf O O O Hf O O Hf O O O Hf O O O O O O Hf O Hf O O O Hf O O Hf O O Hf O O O Th Ge O O O O Ge O Th O O Ge O Ge O O Ge O Ge O O O", "tags": "111010011010001111101001000000111001010101100100101101010011110010001110222112122122121111221112111212121121212122121122212221212111212212121221111111111111111111111111", "positions_angstrom": [[2.34, 5.614, 9.72], [3.445, 4.401, 12.188], [4.369, 0.245, 9.723], [3.048, 6.274, 8.455], [5.777, 6.01, 9.913], [3.704, 4.766, 5.989], [3.866, 1.414, 7.5], [4.301, 0.219, 11.345], [9.155, 6.83, 11.675], [5.513, 8.206, 5.375], [6.846, 6.213, 14.597], [8.765, 9.824, 6.307], [5.03, 0.634, 8.317], [2.208, 0.648, 5.551], [2.065, 8.572, 11.478], [5.786, 10.22, 11.812], [5.657, 7.326, 8.985], [8.274, 9.199, 11.316], [8.459, 1.51, 9.839], [8.962, 6.721, 6.499], [4.571, 6.33, 13.476], [8.94, 5.704, 7.778], [10.147, 10.12, 5.463], [3.147, 5.804, 12.888], [7.987, 1.631, 8.294], [7.657, 6.452, 5.528], [0.04, 3.918, 8.935], [5.44, 9.821, 7.425], [5.764, 9.775, 5.818], [8.961, 4.293, 8.575], [3.19, 9.673, 11.963], [6.698, 8.943, 11.369], [0.347, 0.464, 9.918], [3.611, 1.467, 5.899], [2.461, 5.691, 5.386], [6.165, 6.366, 13.172], [8.666, 0.412, 7.497], [9.704, 1.225, 10.831], [1.766, 6.825, 7.633], [0.726, 9.552, 9.151], [6.324, 6.992, 7.572], [7.9, 4.387, 9.905], [3.743, 3.206, 11.124], [6.371, 1.542, 8.367], [6.106, 6.777, 5.967], [9.45, 0.561, 12.301], [8.414, 3.063, 7.645], [5.112, 5.533, 5.563], [2.019, 8.839, 9.873], [1.471, 6.856, 6.024], [6.254, 8.537, 9.847], [10.019, 8.511, 9.56], [4.819, 0.511, 5.223], [0.598, 5.042, 11.33], [8.879, 8.308, 6.903], [5.241, 3.573, 10.497], [3.632, 4.993, 7.61], [3.628, 3.132, 5.577], [2.589, 7.141, 12.132], [10.102, 2.68, 11.53], [9.617, 8.275, 11.153], [6.386, 7.756, 12.413], [1.202, 9.896, 5.969], [1.726, 8.403, 5.49], [6.415, 4.707, 10.572], [1.096, 9.805, 7.574], [4.09, 7.516, 8.653], [7.354, 10.024, 5.491], [6.715, 5.11, 12.176], [2.385, 3.166, 10.209], [1.267, 4.392, 10.035], [10.402, 6.494, 5.757], [4.278, 9.354, 23.343], [9.535, 9.35, 23.355], [5.425, 0.601, 23.777], [3.341, 9.38, 19.678], [0.733, 4.137, 16.347], [0.499, 2.349, 21.959], [2.171, 5.816, 18.203], [5.751, 5.853, 21.958], [5.421, 4.104, 23.772], [8.376, 0.552, 15.86], [4.274, 5.851, 23.343], [8.281, 2.35, 21.772], [8.606, 2.49, 16.335], [1.616, 0.601, 22.241], [9.699, 4.141, 19.849], [0.888, 7.531, 18.315], [5.205, 5.556, 18.217], [0.781, 4.181, 18.381], [0.502, 9.351, 21.96], [8.276, 5.853, 21.772], [9.887, 9.35, 17.834], [2.01, 2.392, 18.255], [8.989, 2.656, 14.293], [1.611, 7.6, 22.237], [8.641, 5.949, 19.488], [8.662, 2.35, 19.642], [4.825, 9.506, 18.164], [2.985, 0.606, 23.716], [0.837, 0.667, 18.34], [0.178, 7.596, 23.77], [3.5, 5.748, 19.71], [5.421, 7.602, 23.774], [1.371, 7.67, 16.354], [4.459, 0.694, 19.963], [8.239, 0.602, 23.734], [5.83, 7.618, 18.14], [4.276, 2.351, 23.345], [1.964, 7.642, 20.096], [3.024, 5.848, 21.754], [1.162, 0.909, 13.661], [1.612, 4.099, 22.238], [3.03, 9.362, 21.755], [1.982, 9.435, 18.208], [5.756, 9.354, 21.964], [3.388, 2.446, 19.724], [9.735, 0.588, 19.735], [2.982, 4.103, 23.711], [9.533, 2.347, 23.355], [0.496, 5.848, 21.955], [7.203, 7.586, 19.962], [8.236, 7.602, 23.729], [6.866, 4.102, 22.254], [0.178, 4.098, 23.773], [0.847, 0.831, 16.341], [3.029, 2.349, 21.754], [2.316, 5.58, 14.292], [2.982, 7.603, 23.706], [1.941, 0.599, 20.132], [8.603, 9.314, 19.693], [1.923, 4.12, 20.137], [9.53, 5.848, 23.354], [4.464, 7.562, 19.668], [8.235, 4.101, 23.728], [8.285, 9.359, 21.773], [5.92, 0.638, 18.577], [0.182, 0.598, 23.775], [10.1, 5.906, 18.097], [6.871, 0.603, 22.258], [9.764, 7.676, 19.814], [5.755, 2.352, 21.965], [6.866, 7.602, 22.255], [4.47, 4.062, 20.109], [9.913, 2.506, 17.929], [5.053, 2.509, 18.162], [3.129, 8.085, 15.355], [8.592, 9.542, 16.625], [2.846, 2.689, 15.142], [3.951, 1.74, 11.807], [0.513, 8.683, 11.97], [9.368, 5.638, 14.87], [8.169, 6.532, 15.741], [7.161, 0.5, 20.166], [9.43, 4.903, 12.71], [7.32, 9.397, 17.947], [7.177, 3.876, 16.743], [6.067, 4.006, 18.175], [4.871, 7.57, 16.395], [1.679, 3.998, 14.946], [7.568, 1.754, 18.038], [8.48, 8.264, 15.479], [10.253, 1.872, 13.269], [7.208, 4.108, 19.599], [2.088, 1.066, 15.148], [3.237, 10.268, 15.217], [0.7, 3.573, 13.567], [7.644, 6.558, 17.474]]}, "structure_after_r2SCAN": {"cell_angstrom": [10.5, 10.5, 29.0], "elements": "O O O Si O Si O Si O O O Si Si O Si O Si O O Si O O O Si Si O O O Si Si O Si O Si O Si O Si O Si O O Si O Si O O O O Si O O O O O O O O O O Si O Si O Si O O O O O Si O Hf Hf O Hf O O O O O O Hf O Hf Hf O Hf O Hf O O O O O Hf Hf Hf O O Hf O Hf O O O O Hf Hf O O O Hf O O O Hf O O Hf O O O Hf O O O O O O Hf O Hf O O O Hf O O Hf O O Hf O O O Th Ge O O O O Ge O Th O O Ge O Ge O O Ge O Ge O O O", "tags": "111010011010001111101001000000111001010101100100101101010011110010001110222112122122121111221112111212121121212122121122212221212111212212121221111111111111111111111111", "positions_angstrom": [[2.369, 5.597, 9.714], [3.657, 4.514, 12.111], [4.385, 0.269, 9.729], [3.048, 6.274, 8.455], [5.788, 6.035, 9.907], [3.704, 4.766, 5.989], [3.866, 1.414, 7.5], [4.373, 0.269, 11.348], [9.113, 6.886, 11.665], [5.513, 8.206, 5.375], [7.403, 6.189, 14.316], [8.765, 9.824, 6.307], [5.03, 0.634, 8.317], [2.208, 0.648, 5.551], [2.165, 8.592, 11.459], [5.872, 10.273, 11.776], [5.661, 7.348, 8.979], [8.371, 9.281, 11.247], [8.479, 1.512, 9.834], [8.962, 6.721, 6.499], [4.816, 6.374, 13.524], [8.94, 5.704, 7.778], [10.147, 10.12, 5.463], [3.38, 5.888, 12.867], [7.987, 1.631, 8.294], [7.657, 6.452, 5.528], [0.04, 3.918, 8.935], [5.44, 9.821, 7.425], [5.764, 9.775, 5.818], [8.961, 4.293, 8.575], [3.266, 9.714, 11.948], [6.792, 9.009, 11.31], [0.379, 0.435, 9.85], [3.611, 1.467, 5.899], [2.461, 5.691, 5.386], [6.394, 6.41, 13.093], [8.666, 0.412, 7.497], [9.78, 1.234, 10.756], [1.766, 6.825, 7.633], [0.779, 9.518, 9.139], [6.324, 6.992, 7.572], [7.916, 4.394, 9.882], [3.814, 3.248, 11.099], [6.371, 1.542, 8.367], [6.106, 6.777, 5.967], [9.614, 0.636, 12.265], [8.414, 3.063, 7.645], [5.112, 5.533, 5.563], [2.098, 8.856, 9.857], [1.471, 6.856, 6.024], [6.298, 8.562, 9.815], [10.099, 8.455, 9.546], [4.819, 0.511, 5.223], [0.568, 5.167, 11.228], [8.879, 8.308, 6.903], [5.295, 3.56, 10.403], [3.632, 4.993, 7.61], [3.628, 3.132, 5.577], [2.826, 7.205, 12.084], [10.305, 2.693, 11.327], [9.681, 8.279, 11.137], [6.479, 7.832, 12.371], [1.202, 9.896, 5.969], [1.726, 8.403, 5.49], [6.434, 4.716, 10.519], [1.096, 9.805, 7.574], [4.09, 7.516, 8.653], [7.354, 10.024, 5.491], [6.762, 5.114, 12.101], [2.416, 3.189, 10.255], [1.268, 4.386, 10.029], [10.402, 6.494, 5.757], [5.028, 9.416, 23.032], [10.285, 9.411, 23.044], [6.175, 0.663, 23.466], [4.061, 9.46, 19.358], [0.857, 3.903, 16.062], [1.249, 2.411, 21.647], [2.835, 5.824, 17.851], [6.501, 5.914, 21.646], [6.171, 4.165, 23.461], [9.24, 0.723, 15.627], [5.024, 5.912, 23.031], [9.031, 2.411, 21.461], [9.372, 2.702, 16.148], [2.366, 0.663, 21.929], [10.392, 4.202, 19.568], [1.564, 7.572, 17.998], [5.897, 5.682, 17.924], [1.419, 4.201, 18.142], [1.252, 9.412, 21.648], [9.026, 5.914, 21.46], [10.569, 9.357, 17.524], [2.725, 2.462, 17.925], [9.306, 2.808, 14.082], [2.361, 7.661, 21.925], [9.338, 6.015, 19.214], [9.359, 2.348, 19.387], [5.51, 9.612, 17.836], [3.735, 0.667, 23.404], [1.533, 0.722, 18.061], [0.928, 7.657, 23.459], [4.179, 5.843, 19.363], [6.171, 7.663, 23.462], [2.013, 7.767, 16.055], [5.187, 0.769, 19.656], [8.989, 0.663, 23.422], [6.525, 7.734, 17.832], [5.026, 2.412, 23.033], [2.684, 7.668, 19.766], [3.774, 5.909, 21.442], [1.49, 0.999, 13.412], [2.362, 4.161, 21.926], [3.78, 9.423, 21.444], [2.716, 9.473, 17.885], [6.506, 9.416, 21.652], [4.101, 2.505, 19.39], [10.454, 0.572, 19.493], [3.731, 4.164, 23.4], [10.283, 2.408, 23.043], [1.246, 5.91, 21.643], [7.908, 7.664, 19.677], [8.986, 7.663, 23.417], [7.616, 4.163, 21.943], [0.928, 4.16, 23.461], [1.535, 0.81, 16.085], [3.778, 2.41, 21.443], [2.527, 5.642, 14.225], [3.732, 7.665, 23.394], [2.678, 0.67, 19.812], [9.311, 9.356, 19.379], [2.642, 4.176, 19.829], [10.28, 5.909, 23.042], [5.159, 7.656, 19.352], [8.985, 4.162, 23.417], [9.035, 9.42, 21.461], [6.636, 0.73, 18.262], [0.932, 0.66, 23.464], [10.787, 5.942, 17.81], [7.62, 0.664, 21.946], [10.474, 7.722, 19.52], [6.505, 2.413, 21.653], [7.616, 7.664, 21.944], [5.192, 4.145, 19.713], [10.67, 2.448, 17.82], [5.763, 2.583, 17.854], [3.799, 8.356, 15.188], [9.292, 9.667, 16.311], [3.197, 2.865, 14.836], [4.04, 1.794, 11.811], [0.604, 8.634, 11.946], [9.925, 5.78, 14.682], [8.706, 6.685, 15.483], [7.881, 0.582, 19.857], [9.488, 4.924, 12.65], [8.017, 9.526, 17.639], [7.956, 4.063, 16.667], [6.73, 4.112, 18.029], [5.628, 7.716, 16.064], [1.903, 4.049, 14.684], [8.282, 1.858, 17.76], [8.966, 8.412, 15.159], [10.562, 1.963, 13.065], [7.884, 4.172, 19.452], [2.594, 1.19, 14.774], [3.866, 10.515, 14.736], [0.996, 3.629, 13.272], [8.328, 6.722, 17.223]]}, "run_times": ["melt and quench of 2 cells with the learned potential PET-MAD, 64 runs (168 atoms): 2,076 to 5,942 s each on 4 vCPUs (AMD EPYC, Intel Xeon).", "r²SCAN relaxation, 127 runs (168 atoms): 163 to 1,431 s each on 16 vCPUs (AMD EPYC, Intel Xeon).", "HSE06 single point, 4 runs (168 atoms): 518 to 877 s each on 16 vCPUs (AMD EPYC, Intel Xeon)."]}